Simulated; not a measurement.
{"formula": "Sc3Ir2Ga9", "space_group": "Immm", "property": "orbital make-up of the electronic states", "method": {"name": "r²SCAN, with Löwdin's projections of the states", "program": "our DFT code", "known_error": "In our tests on 61 crystals, our DFT code and VASP agreed within 0.05 eV on a centre and 1 point on a share nine times in ten, but another choice of orbitals often changes a share by 10 to 60% of itself, and typically moves a centre by 0.1 eV, or by 0.3 for an early metal's d and 0.7 for a metal's p."}, "notes": ["Our DFT code projects the states on free atoms' orbitals, made orthogonal by Löwdin's method, and our own script averages over energy, so counts and shares are approximate.", "A shell's centre is the mean energy of the middle 80% of its filled states, over all its element's atoms, and its marks are the means around their 10% and 90% points. Its count includes its share of the bonds, so a formally empty shell has one too.", "Energies are from the Fermi level, and states are counted down to −12 eV, or −17 for Sc 3d, Ga 4s and Ga 4p. A shell may have gaps between its marks, so its centre is a mean and needn't be a level. Weight in a distant band can pull a mark far out, and the centre too.", "Densities of states are of both spins, and are converged to about 5%, except beside narrow peaks and in dips. Those at the Fermi level are averaged over about 0.1 eV, so beside a steep edge they take in its tail.", "The rest of the states lies in shells that aren't named, such as most elements' outer s, or in no orbital, as between the atoms. Most metals' empty p shells aren't projected on, so their neighbours' counts and shares take in part of that weight.", "The d shell of Sc is wide enough to take in part of the neighbours' states, so its weight in the filled states and at the Fermi level can be too high.", "These states are calculated without spin–orbit coupling, which would split Ir 5d."], "values": {"filled_shells": {"Sc 3d": {"electrons_per_atom": 1.9, "centre_eV": -2.37, "lower_mark_eV": -6.7, "upper_mark_eV": -0.5}, "Ir 5d": {"electrons_per_atom": 8.1, "centre_eV": -3.33, "lower_mark_eV": -5.6, "upper_mark_eV": -1.4}, "Ga 4s": {"electrons_per_atom": 1.0, "centre_eV": -7.75, "lower_mark_eV": -10.9, "upper_mark_eV": -3.1}, "Ga 4p": {"electrons_per_atom": 2.3, "centre_eV": -4.27, "lower_mark_eV": -9.0, "upper_mark_eV": -1.2}}, "states_at_the_fermi_level_per_eV_per_atom": 0.25, "mean_states_per_eV_per_atom_in_ranges_from_the_fermi_level": {"−1.5 to 0 eV": 0.34, "−0.3 to 0 eV": 0.23, "0 to 0.3 eV": 0.29, "0 to 1.5 eV": 0.49}, "shares_at_the_fermi_level_percent": {"Sc 3d": 35, "Ga 4p": 31, "Ir 5d": 25, "Ga 4s": 4, "the rest": 5}, "states_at_the_fermi_level_per_eV_per_atom_of_its_element": {"Sc 3d": 0.42, "Ir 5d": 0.44, "Ga 4s": 0.017, "Ga 4p": 0.12}}, "structure": {"cell": {"a": 4.145, "b": 9.336, "c": 11.878}, "sites": [["Sc", "2a", 0, 0, 0], ["Sc", "4i", 0, 0, 0.2944], ["Ir", "4h", 0, 0.1684, 0.5], ["Ga", "2d", 0.5, 0, 0.5], ["Ga", "8l", 0, 0.2846, 0.1382], ["Ga", "8l", 0, 0.3676, 0.3496]], "relaxed_in": "r²SCAN", "starting_structure": "a calculated one from the Alexandria database"}, "ground_state": {"method": "r²SCAN", "program": "our DFT code", "energy_above_hull_meV_per_atom": 51, "magnetic_order": "none"}, "notes_on_the_results": {"notes": ["Within 1.5 eV of the Fermi level the density of states, per eV and atom and averaged over about 0.1 eV, is highest (0.75) at +0.95 eV. Within 1.5 eV of the Fermi level it is lowest (0.18) at −0.55 eV."]}, "run_times": {"this_property": ["Our DFT code, r²SCAN single point with density of states (14 atoms, 9×9×9 k-mesh, 17×17×17 k-mesh for the density of states): 3.0 min on 16 vCPUs (Intel Xeon)."]}}